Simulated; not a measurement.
{"formula": "Sr2ZnSbAs", "space_group": "Cmc2_1", "property": "relaxed structure and formation energy", "method": {"name": "r²SCAN+rVV10", "program": "dft"}, "notes": ["A learned potential took the relaxation's first steps, and DFT finished it. No distortion of lower symmetry was looked for, except any that an order of spins or orbitals brings, so the crystal may be unstable against one.", "The values with spin–orbit coupling rest on a further run, with no atom moved. All the others leave it out.", "The hull is built from a list of measured and predicted phases of these elements, in the same method. Most of those were relaxed by a learned potential and then loosely by DFT, which in a few left the potential's cell as it was.", "A label such as Sr1 counts that element's sites, in the structure's order.", "Our list of phases has no other structure of this formula, so none was compared."], "caution": "Some of these results are doubtful; see the notes after them.", "values": {"formation_energy_eV_per_atom": -1.065, "energy_above_hull_meV_per_atom": 23, "cohesive_energy_eV_per_atom": 3.35, "band_gap_eV": 0.48, "gap_is_direct": true, "least_direct_gap_eV": 0.48, "density_g_per_cm3": 4.97, "volume_Å3_per_atom": 29.21, "magnetic_order": "none", "formation_energy_with_spin_orbit_eV_per_atom": -1.065, "band_gap_with_spin_orbit_eV": 0.42, "least_direct_gap_with_spin_orbit_eV": 0.42, "dimensions_of_bonding": 3, "is_polar": true, "nearest_neighbours_Å": {"Zn–As": 2.59, "Zn–Sb": 2.87, "Sr–As": 3.03}, "neighbours": {"Sr1": "1 As at 3.03 Å, 4 Sb (2 at 3.26 and 2 at 3.28 Å) and 2 Zn at 3.28 Å [1 more As at 3.72 Å]", "Sr2": "3 As (1 at 3.08 and 2 at 3.14 Å) and 2 Sb at 3.36 Å [SrAs₃, with angles of 91 and 120°]", "Zn": "2 As at 2.59 Å (119° apart), 2 Sb at 2.87 and 2.90 Å and 2 Sr at 3.28 Å", "Sb": "2 Zn at 2.87 and 2.90 Å (119° apart) and 6 Sr (2 at 3.26, 2 at 3.28 and 2 at 3.36 Å)", "As": "2 Zn at 2.59 Å (119° apart) and 4 Sr (1 at 3.03, 1 at 3.08 and 2 at 3.14 Å)"}, "lowest_mixture_of_other_formulas": [{"formula": "Sr2ZnAs2", "space_group": "Ibam", "share_of_atoms": 0.5, "formation_energy_eV_per_atom": -1.158, "structure_is_by_analogy": true}, {"formula": "Sr2ZnSb2", "space_group": "Ibam", "share_of_atoms": 0.5, "formation_energy_eV_per_atom": -1.017, "structure_is_by_analogy": true}], "energy_above_that_mixture_meV_per_atom": 23}, "structure": {"cell": {"a": 4.46, "b": 16.571, "c": 7.904}, "sites": [["Sr", "4a", 0, 0.0339, 0], ["Sr", "4a", 0, 0.2193, 0.3568], ["Zn", "4a", 0, 0.409, 0.1536], ["Sb", "4a", 0, 0.429, 0.7935], ["As", "4a", 0, 0.1625, 0.728]], "relaxed_in": "r²SCAN+rVV10", "before_relaxation": {"source": "a calculated one from the Open Quantum Materials Database", "space_group": "Cmc2_1", "cell": {"a": 4.497, "b": 16.744, "c": 7.982}, "sites": [["Sr", "4a", 0, 0.0344, 0], ["Sr", "4a", 0, 0.2179, 0.3592], ["Zn", "4a", 0, 0.4087, 0.155], ["Sb", "4a", 0, 0.4294, 0.7942], ["As", "4a", 0, 0.1637, 0.7304]]}}, "notes_on_the_results": {"notes": ["With a gap as narrow as this crystal's, r²SCAN+rVV10 can put the wrong valley lowest, as it does in Ge.", "Through its 1 As, Sr1 shares corners with 3 Sr (Sr–As–Sr 102 to 153°). Through its 3 As, Sr2 shares corners with 9 Sr (Sr–As–Sr 91 to 153°). That count leaves out Zn and Sb.", "The formation energy is relative to fcc Sr (ferromagnetic in r²SCAN+rVV10, unlike the real metal; the moments lower that metal by about 8 meV per Sr atom), hcp Zn, rhombohedral Sb and grey As.", "No moments survive from a start with parallel spins.", "The band gap is direct, at Γ.", "In r²SCAN+rVV10, a gap as narrow as this crystal's is often half the real one, or less."], "on_the_method": {"known_error": "On compounds with a large volume per atom in our tests, it missed measured formation enthalpies by 0.06 eV per atom and volumes by 1.7% on average. Its competing phases and elements may have used any of our builds. Put on one zero, their energies agreed within 0.13 meV per atom in nine of ten, but about one magnetic run in fifty ended in another state."}}, "run_times": {"relaxation_and_ground_state": ["The learned potential PET-MAD, first guess at the structure, which DFT may not use (10 atoms): 11 s on 4 vCPUs (AMD EPYC).", "r²SCAN+rVV10 single point, 4 runs (10 atoms): from 12 s (48 k-points) to 26 s (192 k-points) on 4 vCPUs (AMD EPYC), summing to 84 s.", "r²SCAN+rVV10 relaxation (10 atoms, 80 k-points, 6 steps): 14 s on 16 vCPUs (AMD EPYC).", "r²SCAN+rVV10 single point with band energies (10 atoms, 80 k-points, bands at 83 k-points): 14 s on 16 vCPUs (AMD EPYC).", "r²SCAN+rVV10 single point with band energies (10 atoms, 80 k-points, bands at 4 k-points): 16 s on 4 vCPUs (AMD EPYC).", "r²SCAN+rVV10+SOC single point with band energies (10 atoms, 48 k-points, bands at 10 k-points): 17 s on 16 vCPUs (AMD EPYC).", "Together these used 19 vCPU-minutes."]}}